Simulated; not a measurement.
{"formula": "Mg6NiFeO8", "space_group": "Pmmm", "property": "orbital make-up of the electronic states", "method": {"name": "r²SCAN+U (U = 2.4 eV on Ni and 2.5 eV on Fe), with Löwdin's projections of the states", "program": "our DFT code", "known_error": "In our tests on eleven compounds of Cr to Ni, VASP's U, which acts on other orbitals than our DFT code's, gave the d states 1 to 9 points more of the valence edge, in one made the lowest empty state another band's, and moved the d states' centre up by up to 0.4 eV and the anion's p down by up to 0.6 in the five where those were compared, while another choice of orbitals often changes a share by 10 to 60% of itself."}, "notes": ["Our DFT code projects the states on free atoms' orbitals, made orthogonal by Löwdin's method, and our own script averages over energy, so counts and shares are approximate.", "A shell's centre is the mean energy of the middle 80% of its filled states, over all its element's atoms, and its marks are the means around their 10% and 90% points. Its count includes its share of the bonds, so a formally empty shell has one too.", "What a shell has below the lowest energy that is counted, as in the 2s bands of N, O and F, is left out, so its count can be short.", "Energies are from the valence-band top, and states are counted down to −12 eV. A shell may have gaps between its marks, so its centre is a mean and needn't be a level. Weight in a distant band can pull a mark far out, and the centre too.", "The U lowers the filled states of the shell that it acts on and raises the empty ones, so these figures depend on its size.", "The shares of the highest filled and the lowest empty state are means over any states that are degenerate with them. Those within 0.3 eV can differ, since a flatter band nearby can outweigh that state.", "The rest of the states lies in shells that aren't named, such as most elements' outer s, or in no orbital, as between the atoms. Most metals' empty p shells aren't projected on, so their neighbours' counts and shares take in part of that weight.", "The remaining notes are on the crystal's structure and ground state.", "In our tests on oxides, the gap in r²SCAN with a U missed measured ones by 0.5 eV on average, and was about as often too wide as too narrow.", "r²SCAN+U can choose the wrong magnetic order, or give one to a crystal that really has none.", "With a U, an order of the d orbitals can distort a crystal far more than it really does."], "caution": "The crystal's structure or ground state is in some doubt; see the notes after the results.", "values": {"filled_shells": {"Ni 3d": {"electrons_per_atom": 8.3, "centre_eV": -3.85, "lower_mark_eV": -6.4, "upper_mark_eV": -2.1}, "Fe 3d": {"electrons_per_atom": 6.2, "centre_eV": -3.42, "lower_mark_eV": -6.3, "upper_mark_eV": -0.3}, "O 2p": {"electrons_per_atom": 5.5, "centre_eV": -4.12, "lower_mark_eV": -6.3, "upper_mark_eV": -2.4}}, "shares_within_0.3_eV_of_the_valence_band_top_percent": {"Fe 3d": 86, "O 2p": 13, "the rest": 1}, "shares_within_0.3_eV_of_the_conduction_band_bottom_percent": {"Ni 3d": 81, "O 2p": 10, "Fe 3d": 1, "the rest": 7}, "shares_of_the_highest_filled_state_percent": {"Fe 3d": 84, "O 2p": 14, "the rest": 1}, "shares_of_the_lowest_empty_state_percent": {"Ni 3d": 80, "O 2p": 6, "Fe 3d": 3, "the rest": 11}}, "structure": {"cell": {"a": 4.19, "b": 4.235, "c": 8.469}, "sites": [["Mg", "1a", 0, 0, 0], ["Mg", "1c", 0, 0, 0.5], ["Mg", "2r", 0, 0.5, 0.2456], ["Mg", "2s", 0.5, 0, 0.2488], ["Ni", "1f", 0.5, 0.5, 0], ["Fe", "1h", 0.5, 0.5, 0.5], ["O", "1b", 0.5, 0, 0], ["O", "1d", 0.5, 0, 0.5], ["O", "1e", 0, 0.5, 0], ["O", "1g", 0, 0.5, 0.5], ["O", "2q", 0, 0, 0.2504], ["O", "2t", 0.5, 0.5, 0.2443]], "relaxed_in": "r²SCAN+U (U = 2.4 eV on Ni and 2.5 eV on Fe)", "starting_structure": "a calculated one from the Alexandria database"}, "ground_state": {"method": "r²SCAN+U", "program": "our DFT code", "energy_above_hull_meV_per_atom": 18, "magnetic_order": "antiferromagnetic"}, "notes_on_the_results": {"notes": ["The remaining notes are on the crystal's structure and ground state.", "The crystal's structure is within 0.1 Å of space group P4/mmm.", "The crystal's relaxation began in space group P4/mmm with 16 atoms in the primitive cell, and didn't keep that symmetry.", "The lowest calculated mixture of competing phases rests on the fitted energy of Ni, with which that metal's compounds are usually off by 0.1 eV for each of its atoms, and seldom by over 0.3. Alloys and other metal-rich compounds of Ni are left out in r²SCAN+U, and one of them might lower the mixture.", "The electrons with a U may settle in several states, and this is the lowest that a search found in this cell."]}, "run_times": {"this_property": ["Our DFT code, r²SCAN+U single point with density of states (32 atoms, 75 k-points, 700-point k-mesh for the density of states, spin-polarised): 2.1 min on 16 vCPUs (AMD EPYC)."]}}